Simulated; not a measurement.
{"formula": "TlCu2InS4", "space_group": "I-4", "property": "relaxed structure and formation energy", "method": {"name": "r²SCAN", "program": "dft", "known_error": "On compounds other than oxides and halides in our tests, it missed measured formation enthalpies by 0.06 eV per atom and volumes by 1.6% on average. Its competing phases and elements may have used any of our builds. Put on one zero, their energies agreed within 0.13 meV per atom in nine of ten, but about one magnetic run in fifty ended in another state."}, "notes": ["A learned potential took the relaxation's first steps, and DFT finished it. No distortion of lower symmetry was looked for, except any that an order of spins or orbitals brings, so the crystal may be unstable against one.", "The values with spin–orbit coupling rest on a further run, with no atom moved. All the others leave it out.", "The hull is built from a list of measured and predicted phases of these elements, in the same method. Most of those were relaxed by a learned potential and then loosely by DFT, which in a few left the potential's cell as it was.", "In our tests the cohesive energies of 22 transition metals missed by 0.4 eV per atom on average, and a compound carries its elements' errors in proportion.", "Without spin–orbit coupling, which lowers free atoms of Tl, Pb, Bi and Po, the cohesive energy is too high.", "A label such as Cu1 counts that element's sites, in the structure's order.", "The formation energy is relative to hcp Tl, fcc Cu, tetragonal In and orthorhombic S₈.", "Our list of phases has no other structure of this formula, so none was compared.", "r²SCAN puts Cu's and Ag's filled d levels too high, so such a compound's gap is typically 0.6 to 1.1 eV too narrow, and can close."], "caution": "Some of these results are doubtful; see the notes after them.", "structure": {"cell": {"a": 5.569, "c": 11.217}, "sites": [["Tl", "2a", 0, 0, 0], ["Cu", "2b", 0, 0, 0.5], ["Cu", "2c", 0, 0.5, 0.25], ["In", "2d", 0, 0.5, 0.75], ["S", "8g", 0.2124, 0.2426, 0.3718]], "relaxed_in": "r²SCAN", "before_relaxation": {"source": "a calculated one from the Open Quantum Materials Database", "space_group": "I-4", "cell": {"a": 5.632, "c": 11.192}, "sites": [["Tl", "2a", 0, 0, 0], ["Cu", "2b", 0, 0, 0.5], ["Cu", "2c", 0, 0.5, 0.25], ["In", "2d", 0, 0.5, 0.75], ["S", "8g", 0.2117, 0.2422, 0.3717]]}}, "values": {"formation_energy_eV_per_atom": -0.478, "energy_above_hull_meV_per_atom": 19, "cohesive_energy_eV_per_atom": 3.49, "band_gap_eV": 0.0, "states_at_fermi_level_per_eV_per_atom": 0.008, "unenhanced_sommerfeld_coefficient_mJ_per_K2_per_mol_of_atoms": 0.018, "density_g_per_cm3": 5.49, "volume_Å3_per_atom": 21.74, "magnetic_order": "none", "formation_energy_with_spin_orbit_eV_per_atom": -0.474, "band_gap_with_spin_orbit_eV": 0.0, "states_at_fermi_level_with_spin_orbit_per_eV_per_atom": 0.0, "dimensions_of_bonding": 3, "is_polar": false, "nearest_neighbours_Å": {"Cu–S": 2.3, "In–S": 2.5, "Tl–S": 2.59}, "neighbours": {"Tl": "4 S at 2.59 Å [TlS₄ tetrahedron]", "Cu1": "4 S at 2.30 Å [CuS₄ tetrahedron, angles 103 to 113°]", "Cu2": "4 S at 2.31 Å [CuS₄ tetrahedron]", "In": "4 S at 2.50 Å [InS₄ tetrahedron, angles 107 to 114°]", "S": "2 Cu at 2.30 and 2.31 Å, 1 In at 2.50 Å and 1 Tl at 2.59 Å"}, "shortest_distances_of_other_pairs_Å": {"Tl–Cu": 3.94, "Cu–In": 3.94, "Tl–In": 3.95, "Cu–Cu": 3.95}, "lowest_mixture_of_other_formulas": [{"formula": "TlInS2", "space_group": "P6_3/mmc", "share_of_atoms": 0.5, "formation_energy_eV_per_atom": -0.702, "structure_is_from": "the Materials Project"}, {"formula": "CuS", "space_group": "R-3m", "share_of_atoms": 0.5, "formation_energy_eV_per_atom": -0.293, "structure_is_from": "our own calculations"}], "energy_above_that_mixture_meV_per_atom": 19}, "notes_on_the_results": {"notes": ["The states at the Fermi level are averaged over about 0.1 eV. The mesh of k-points doesn't resolve so few, so they and the Sommerfeld coefficient are only rough.", "Through its 4 S, Tl shares corners with 8 Cu and 4 In. Through its 4 S, each Cu shares corners with 4 Tl, 4 Cu (Cu–S–Cu 118°) and 4 In. Through its 4 S, In shares corners with 4 Tl and 8 Cu.", "The CuS in the mixture lies 8 meV per atom below a measured form, which is in space group P6_3/mmc (COD 9009723).", "No lower state came from starting with parallel spins.", "Any gap is under 0.05 eV, as the valence and conduction bands touch or nearly do. They are at most 0.01 eV apart.", "With spin–orbit coupling any gap is at most 0.05 eV."]}, "run_times": {"relaxation_and_ground_state": ["The learned potential PET-MAD, first guess at the structure, which DFT may not use (8 atoms): 11 s on 4 vCPUs (Intel Xeon).", "r²SCAN single point, 5 runs (8 atoms): from 15 s (200 k-points, light settings) to 38 s (600 k-points) on 4 vCPUs (Intel Xeon), summing to 2.4 min.", "r²SCAN relaxation (8 atoms, 245 k-points, 3 steps): 8 s on 16 vCPUs (Intel Xeon).", "r²SCAN single point with band energies, 2 runs (8 atoms, 245 k-points): 11 s (bands at 168 k-points) and 32 s (bands at 641 k-points) on 16 vCPUs (Intel Xeon).", "r²SCAN single point with band energies (8 atoms, 245 k-points, bands at 3 k-points): 14 s on 4 vCPUs (Intel Xeon).", "r²SCAN single point with density of states (8 atoms, 128 k-points, 1,024-point k-mesh for the density of states): 13 s on 16 vCPUs (Intel Xeon).", "r²SCAN+SOC single point with density of states (8 atoms, 128 k-points, 1,024-point k-mesh for the density of states): 99 s on 16 vCPUs (Intel Xeon).", "r²SCAN+SOC single point with band energies (8 atoms, 128 k-points, bands at 8 k-points): 13 s on 16 vCPUs (Intel Xeon).", "Together these used 58 vCPU-minutes."]}}